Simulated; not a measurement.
{"formula": "Sr2SnO4", "space_group": "Cmce", "property": "point defect", "of": {"defect": "O vacancy", "site": ["O", "8f", 0, 0.1628, 0.0466]}, "method": {"name": "r²SCAN supercell at one k-point, searched from several starting structures in PBEsol, corrected for its size, and set against HSE06's band edges", "program": "VASP 6.6.1, with our DFT code for the band edges and the permittivity, and pydefect 0.10.1 for the correction", "known_error": "Seven anion vacancies' levels were 0.6 eV from measured ones on average; formation energies were 0.5 eV off for Schottky and Frenkel pairs, nearly all in halides, and a like calculation of neutral oxygen vacancies was 0.8 eV off."}, "notes": ["The remaining notes are on the crystal's structure and ground state.", "The gap in r²SCAN is typically 20 to 30% too narrow, by our tests."], "caution": "Some of these results are doubtful; see the notes after them.", "values": {"host_band_gap_eV": 4.61, "stable_charges": [2, 0], "further_charges_may_be_stable": true, "transition_levels": [{"charges": "+2/0", "above_valence_band_eV": 3.02, "below_conduction_band_eV": 1.58}], "formation_energy_with_fermi_level_at_valence_band_top_eV": {"+2": -4.31, "+1": -1.23, "0": 1.74}, "formation_energy_with_fermi_level_in_mid_gap_eV": 0.3, "growth_for_these_energies": {"favours_the_defect": "most", "chemical_potentials_from_elements_at_0_K_eV": {"O": -3.29}, "in_equilibrium_with": ["elemental Sn", "solid SrO from the Materials Project"]}, "opposite_growth": {"chemical_potentials_from_elements_at_0_K_eV": {"O": -1.1}, "in_equilibrium_with": ["O₂ gas at 1000 K and 1 bar"], "adds_to_formation_energy_eV": 2.19}, "capture_of_a_carrier": {"charge_before": 0, "captures": "hole", "zero_phonon_line_eV": 2.98, "relaxation_energy_eV": 1.34, "mean_phonon_energy_meV": 46, "huang_rhys_factor": 29.5, "classical_barrier_to_nonradiative_capture_eV": 0.5, "emission_peak_if_radiative_eV": 1.64, "emission_width_at_300_K_eV": 0.69}}, "structure": {"cell": {"a": 5.719, "b": 12.534, "c": 5.806}, "sites": [["Sr", "8f", 0, 0.1469, 0.4873], ["Sn", "4a", 0, 0, 0], ["O", "8e", 0.25, 0.4834, 0.25], ["O", "8f", 0, 0.1628, 0.0466]], "relaxed_in": "r²SCAN", "starting_structure": "a calculated one from the Materials Project"}, "ground_state": {"method": "r²SCAN", "program": "our DFT code", "energy_above_hull_meV_per_atom": 0, "magnetic_order": "none"}, "notes_on_the_results": {"notes": ["Charges from +2 to 0 were calculated, in a supercell of 84 atoms whose images lie 11.6 Å apart. There, at one mean-value k-point, away from Γ, VASP relaxed seven defect structures with PBEsol, and then, with r²SCAN, the best at each charge that the defect held. A relaxation stops, often at its first step in the second functional, once it is predicted to gain under 4 meV more in the first or 8 meV in the second, and that gain is counted. One that runs out of steps may have up to 50 meV left. The size correction (after Kumagai and Oba) uses a static permittivity of 11 to 28 by axis. Of two sites it is on the one that is lowest at a charge of +2, by 0.36 eV in PBEsol. Its other charges were started only there, and on another site its levels may differ.", "Aligned by the mean electrostatic potential, HSE06's valence-band top lies 0.77 eV below r²SCAN's, and its conduction-band bottom 0.15 eV above r²SCAN's, whose gap is 3.68 eV with the supercell's settings. These values leave out spin–orbit coupling, which hardly changes the ground state's gap. Unless it is said below, a deep level stays put while those edges move, so its depth changes by that edge's shift.", "The level (+2/0) takes more than one electron at once, but there the charge +1 lies 0.05 eV higher, so near that a negative U isn't shown.", "At a charge of +2, its nearest Sn (at first 2.06 Å away) moves about 0.1 Å outwards, and its nearest Sr (at first 2.41 Å away) moves about 0.15 Å outwards. At a charge of 0, its nearest Sn (at first 2.06 Å away) moves about 0.3 Å inwards, and its nearest Sr (at first 2.41 Å away) moves about 0.05 Å outwards.", "At a charge of 0 the defect can capture a hole from the valence-band top, which frees 2.98 eV. The atoms then move, by 5.0 amu^½ Å in mass-weighted distance, and give 1.34 eV to phonons, so the emission peaks at 1.64 eV. Of that relaxation, 0.37 eV is the correction for the cell's size, mostly for the ions' polarisation beyond it. The motion and its forces are only those within the cell. By the forces that set off that motion, the phonons' mean energy is 46 meV, and so the Huang–Rhys factor is 29. That makes the band 0.58 eV wide at half its height in the cold, and 0.69 eV at 300 K. The two states' parabolas cross 0.50 eV up, which is the classical barrier to capture without light. Any error in HSE06's gap passes into these energies. This capture is at the level (+1/0), 2.98 eV above the valence-band top and 1.63 eV below the conduction-band bottom. That isn't among the levels above, since the state at a charge of +1 misses being stable by 0.05 eV where it comes nearest. In that state, with one unpaired electron, its nearest Sn (at first 2.06 Å away) moves about 0.1 Å inwards, and its nearest Sr (at first 2.41 Å away) moves about 0.1 Å outwards. Stiff modes rule the phonons' mean energy, so the Huang–Rhys factor is a lower bound. The hole is taken from its band's edge, though by this method it first traps itself in this crystal, by 0.72 eV, which would lower the zero-phonon line by as much. In our tests in GaN, this method's emission peaks were 0.15 to 0.9 eV too low.", "No run was made at a negative charge, since the search stops where PBEsol shows no level of the defect's own for more electrons, so such a state isn't ruled out.", "O₂ is taken as no richer than at 1000 K and 1 bar, and all else is at 0 K. With the Fermi level less than 2.15 eV above the valence-band top its energy is below zero, so it would form until it had pushed the Fermi level back.", "HSE06 often makes so wide a gap too narrow, by a few tenths of an eV or, in the widest, by over 2 eV, so levels may lie further from one edge or both than is given, and one just inside the true gap may be missed. The edges' error also passes into the formation energies of charged states, and of those with a shallow or localised carrier.", "Another form of this crystal is 1 meV per atom lower, so this one may be unstable to a distortion that this supercell can't hold."]}, "run_times": {"this_property": ["Our DFT code, r²SCAN single point (14 atoms, 48 k-points): 7 s on 4 vCPUs (AMD EPYC).", "Our DFT code, HSE06 single point with band energies (14 atoms, 36 k-points, bands at 1 k-point): 25 s on 16 vCPUs (AMD EPYC).", "Our DFT code, r²SCAN single point with band energies (14 atoms, 90 k-points, bands at 4 k-points): 12 s on 4 vCPUs (AMD EPYC).", "Our DFT code, r²SCAN DFPT Γ-point phonons, permittivity and Born charges with their ground state (14 atoms, 48 k-points, further k-points of its own for the field's response): 28 s on 16 vCPUs (AMD EPYC).", "pydefect, finite-size charge corrections, 9 runs: 1 to 3 s each on 4 vCPUs (AMD EPYC), summing to 18 s.", "Its runs, timed or not, include those on the perfect crystal, and any on an element, but not those behind its hull of competing phases."]}}